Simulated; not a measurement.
{"series": "A molecule breaks one of a surface atom's bonds (the etchant: F₂; the proton's relay: none; the surface: Si(100)-(2×1), with one H on each dimer atom; the site: 1; the atom's end groups: F; the atom's bonds to the solid: 3; the kind of bond: one to the solid)", "what_changes": "the bond", "about": "These values are gathered from the members' own records, and the series may have further members that aren't given here. A pair of members is compared in the methods that have both. The methods disagree on it if two put it in opposite orders, each by more than any stated margin, and it's otherwise too close to tell if one is within that margin. Signs are counted likewise. A percentage is null where the mean size is within the margin. Agreement between methods doesn't show that they're right.", "quantities": [{"quantity": "the reaction energy, in eV", "methods_and_checks": ["Plane-wave PAW DFT on slabs in the DFT code, with no zero-point terms. A learned potential proposed the structures, r²SCAN+rVV10 converged them, and any other method is a single point on those. Where 17 saddles from the same search were set against experiments, mostly for small molecules on silicon and metals, r²SCAN+rVV10's energy from the gas was off by 0.38 eV on average (70% of their mean size), and too low in 16. Against seven measured activation energies of eliminations from silanes, halodisilanes and germanes in the gas, r²SCAN+rVV10 with zero-point terms was off by 0.18 eV on average (8%), and missed our mark on the changes between like reactions (0.28 eV off, or about 100% of their mean size). On those molecules ωB97M-V (7%) and CCSD(T) (5%) met our marks. The highest step of one atom's removal didn't predict the measured activation energies of eight whole etches of Si and SiO₂, and missed our mark. Three of those, all by halogens or their atoms, had a stage for which no path to a stable product was found, and the other five were off by 0.8 eV on average (about 80%). RPBE has no dispersion term, so can put a state that dispersion binds, as it does a large adsorbed molecule, far too high. The methods' agreement is therefore also counted without it."], "members": [{"member": "to *Si (a back bond)", "note": "Its own record lists a doubt. A search for the etchant's first reaction there has a record of its own.", "r²SCAN+rVV10": -7.27, "HSE06-D3(BJ)": -6.99, "rev-vdW-DF2": -6.88, "RPBE": -6.21, "ωB97M-V": -7.4}, {"member": "to *SiH (a dimer bond)", "note": "Its own record lists a doubt. A search for the etchant's first reaction there has a record of its own. It's to the lowest product found. The first search's product gives -8.21 eV in r²SCAN+rVV10.", "r²SCAN+rVV10": -8.27, "HSE06-D3(BJ)": -8.05, "rev-vdW-DF2": -7.84, "RPBE": -7.16, "ωB97M-V": -8.4}], "agreement": {"margin": 0.03, "all methods but RPBE": {"on_each_member's_sign": {"agree": 2, "disagree": 0}, "on_each_pair's_order": {"agree": 1, "disagree": 0}}, "all methods": {"on_each_member's_sign": {"agree": 2, "disagree": 0}, "on_each_pair's_order": {"agree": 1, "disagree": 0}}, "HSE06-D3(BJ) against r²SCAN+rVV10": {"on_each_member's_sign": {"agree": 2, "disagree": 0}, "on_each_pair's_order": {"agree": 1, "disagree": 0}, "mean_difference": 0.25, "mean_absolute_difference_as_percent_of_the_mean_size": 3.2, "mean_absolute_difference_in_changes_between_members_as_percent_of_their_mean_size": 6.0}, "rev-vdW-DF2 against r²SCAN+rVV10": {"on_each_member's_sign": {"agree": 2, "disagree": 0}, "on_each_pair's_order": {"agree": 1, "disagree": 0}, "mean_difference": 0.41, "mean_absolute_difference_as_percent_of_the_mean_size": 5.3, "mean_absolute_difference_in_changes_between_members_as_percent_of_their_mean_size": 4.0}, "ωB97M-V against r²SCAN+rVV10": {"on_each_member's_sign": {"agree": 2, "disagree": 0}, "on_each_pair's_order": {"agree": 1, "disagree": 0}, "mean_difference": -0.13, "mean_absolute_difference_as_percent_of_the_mean_size": 1.7, "mean_absolute_difference_in_changes_between_members_as_percent_of_their_mean_size": 0.0}, "RPBE against r²SCAN+rVV10": {"on_each_member's_sign": {"agree": 2, "disagree": 0}, "on_each_pair's_order": {"agree": 1, "disagree": 0}, "mean_difference": 1.08, "mean_absolute_difference_as_percent_of_the_mean_size": 14.0, "mean_absolute_difference_in_changes_between_members_as_percent_of_their_mean_size": 5.0}}}]}